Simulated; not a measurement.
{"formula": "U2Np3TaN6", "space_group": "C2/m", "property": "magnetic ground state among collinear orders", "method": {"name": "r²SCAN", "program": "dft", "known_error": "On compounds of Ce, Yb and the actinides in our tests, it told rightly whether a magnet has a net moment or is an antiferromagnet in 29 of 41, and gave moments to 30 of 43 that have no magnetic order."}, "notes": ["The moments are spins alone, and a site's is that within a sphere whose radius is about 0.4 of its atom's shortest bond.", "A label such as Np1 counts that element's sites, in the structure's order.", "The values with spin–orbit coupling rest on a further run, with no atom moved and the spins started along c. All the others leave it out. A small change in an actinide's spin doesn't show that the coupling matters little.", "The polarisation is averaged over about 0.1 eV.", "A partly filled 5f shell has several states in r²SCAN, and a calculation can end in one that is up to 0.1 eV per atom above the lowest, with another gap and another ranking of the magnetic orders. In our tests, r²SCAN's volumes for metals with moments on uranium, plutonium or americium ran from 6% too small to 15% too large. In our tests against measurement, r²SCAN bound U₂N₃ too strongly, by 0.12 to 0.15 eV per atom, though it had UN's formation energy right.", "The moments on uranium and neptunium are the spins alone, without the orbital moment, which opposes the spin and is usually as large or larger. The real moments on uranium and neptunium, and their order, may be quite different, and in many such metals they vanish.", "DFT can miss strong correlation in the 5f bands of uranium and neptunium, so the real states at the Fermi level may be quite different.", "r²SCAN can give a metal moments that are too large, or that the real one lacks, and can choose the wrong order."], "caution": "Some of these results are doubtful; see the notes after them.", "values": {"magnetic_order": "ferrimagnetic", "kind_of_order_is_decided_in_this_method": true, "net_moment_μB_per_formula_unit": 8.7, "magnetisation_T": 0.61, "site_moments_μB": {"U": -0.72, "Np1": 2.92, "Np2": 2.94, "Ta": -0.06, "N1": -0.04, "N2": -0.04}, "spin_polarisation_at_fermi_level_percent": 19, "with_spin_orbit": {"sizes_of_spin_moments_μB": {"U": 0.25, "Np": 2.67}, "net_spin_moment_μB_per_formula_unit": 10.13}, "without_it_on_the_same_k_points": {"sizes_of_spin_moments_μB": {"U": 0.72, "Np": 2.93}, "net_spin_moment_μB_per_formula_unit": 8.7}, "list_of_orders": [{"order": "parallel spins on Np1 and Np2 with U opposed", "energy_meV_per_magnetic_atom": 0}, {"order": "spins opposed in none of the Np2–Np2 pairs at 3.38 Å, half of the Np1–Np2 pairs at 3.39 Å and all of the Np2–Np2 pairs at 3.42 Å", "energy_meV_per_magnetic_atom": 9.2}, {"order": "spins opposed in all of the Np2–Np2 pairs at 3.38 Å, 1/3 of the Np1–Np2 pairs at 3.39 Å and none of the Np2–Np2 pairs at 3.42 Å", "energy_meV_per_magnetic_atom": 11.4}]}, "structure": {"cell": {"a": 5.866, "b": 10.18, "c": 5.911, "beta": 109.33}, "sites": [["U", "4g", 0, 0.166, 0], ["Np", "2c", 0, 0, 0.5], ["Np", "4h", 0, 0.3321, 0.5], ["Ta", "2b", 0, 0.5, 0], ["N", "4i", 0.2585, 0, 0.2242], ["N", "8j", 0.2308, 0.3422, 0.2209]], "relaxed_in": "r²SCAN", "starting_structure": "a calculated one from the Alexandria database"}, "ground_state": {"method": "r²SCAN", "program": "dft", "energy_above_hull_meV_per_atom": 16}, "notes_on_the_results": {"notes": ["By their coarse meshes of k-points, the list's energies can be several meV off.", "Spins are parallel out to 3.38 Å, and opposed in all of the Np1–U pairs at 3.40 Å and in all of the Np2–U pairs at 3.41 Å. The pairs that N bridges at over 140° are Np–N–U at 4.81 Å (171 to 172°), all opposed.", "This is the lowest state found from 16 collinear starts. The list's distances and energies, per U or Np atom, are from rougher runs with fewer k-points, on the structure relaxed from parallel spins. With the two compared states relaxed and with the full k-points, the best other state of short period whose large spins aren't parallel (spins opposed in half of the Np2–Np2 pairs at 3.38 Å, 2/3 of Np1–Np2 at 3.39 Å and all of Np2–Np2 at 3.42 Å) lies 18.4 meV per U or Np atom higher. An order that turns over less often, as with two layers up and two down, or unevenly, as with one spin in four, lies closer to parallel spins, at +8.3 meV per U or Np atom with the full k-points, but isn't counted as the best other state. At least one more order whose period is longer than the shortest in its direction lies closer too, and isn't counted either. The list leaves out further states, from +14.6 up.", "Spin–orbit coupling takes the ground state's density of states at the Fermi level from 0.51 to 0.76 per eV per atom. So large a change may come from a sharp peak, and is then unreliable."]}}